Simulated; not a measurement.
{"formula": "NbRuPd2", "space_group": "Pmma", "property": "Mössbauer parameters", "of": {"nucleus": "99Ru"}, "method": {"name": "r²SCAN", "program": "dft", "known_error": "In our tests its isomer shifts missed 11 measured ones by 0.06 mm/s on average, of a range of 1.9."}, "notes": ["The parameters are for atoms at rest. Velocities are for the γ ray of 89.4 keV. The coupling is eQVzz, for the excited level's tabulated quadrupole moment Q of +231 mb (Stone, IAEA, INDC(NDS)-0833, 2021).", "The isomer shift is against Ru metal, from the density at the nucleus by a straight line that is fitted to the measured shifts of 11 sites. Four of those are complex ions, which we calculated in salts of our own choice. We haven't compared this nucleus's calculated couplings with measured ones."], "structure": {"cell": {"a": 3.907, "b": 3.774, "c": 8.217}, "sites": [["Nb", "2e", 0.25, 0, 0.1386], ["Ru", "2f", 0.25, 0.5, 0.8731], ["Pd", "2e", 0.25, 0, 0.6319], ["Pd", "2f", 0.25, 0.5, 0.3742]], "relaxed_in": "r²SCAN", "starting_structure": "a calculated one from the Alexandria database"}, "values": {"sites": {"Ru": {"isomer_shift_mm_per_s": -0.08, "quadrupole_coupling_mm_per_s": -0.37, "Vzz_1e21_V_per_m2": -4.78, "asymmetry": 0.61, "Vzz_axis": "along c"}}}, "ground_state": {"method": "r²SCAN", "program": "dft", "energy_above_hull_meV_per_atom": 76, "magnetic_order": "none"}, "notes_on_the_results": {"notes": ["By Löwdin's projections, Ru's d orbitals hold 7.31 electrons, and dxy + dx²−y² − (dxz + dyz)/2 − dz² is +0.06, with z along the axis of Vzz. These counts move charge from anions to cations, so they compare only between sites with like neighbours, and to about 0.03 electron. A positive imbalance makes Vzz more positive, but uneven p orbitals, which aren't counted, often outweigh it."]}, "run_times": {"this_property": ["r²SCAN single point with electric field gradients, 2 runs (8 atoms): 22 s (1,560 k-points) and 36 s (3,150 k-points) on 16 vCPUs (Intel Xeon).", "r²SCAN single point (8 atoms, 720 k-points): 79 s on 4 vCPUs (Intel Xeon).", "Together these used 21 vCPU-minutes."]}}